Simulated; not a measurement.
{"formula": "Sc5MgAl6", "space_group": "Immm", "property": "relaxed structure and formation energy", "method": {"name": "r²SCAN", "program": "dft", "known_error": "On alloys and other crystals with few anions or none in our tests, it missed measured formation enthalpies by 0.05 eV per atom and volumes by 1.5% on average. Its competing phases and elements may have used any of our builds. Put on one zero, their energies agreed within 0.13 meV per atom in nine of ten, but about one magnetic run in fifty ended in another state."}, "notes": ["A learned potential took the relaxation's first steps, and DFT finished it. No distortion of lower symmetry was looked for, except any that an order of spins or orbitals brings, so the crystal may be unstable against one.", "The hull is built from a list of measured and predicted phases of these elements, in the same method. Most of those were relaxed by a learned potential and then loosely by DFT, which in a few left the potential's cell as it was.", "In our tests the cohesive energies of 22 transition metals missed by 0.4 eV per atom on average, and a compound carries its elements' errors in proportion.", "The states at the Fermi level are averaged over about 0.1 eV.", "A label such as Sc1 counts that element's sites, in the structure's order.", "The formation energy is relative to hcp Sc (ferromagnetic in r²SCAN, unlike the real metal; the moments lower that metal by about 40 meV per Sc atom), hcp Mg and fcc Al.", "Our list of phases has no other structure of this formula, so none was compared."], "values": {"formation_energy_eV_per_atom": -0.399, "energy_above_hull_meV_per_atom": 53, "cohesive_energy_eV_per_atom": 4.02, "band_gap_eV": 0.0, "states_at_fermi_level_per_eV_per_atom": 0.41, "unenhanced_sommerfeld_coefficient_mJ_per_K2_per_mol_of_atoms": 0.96, "density_g_per_cm3": 2.99, "volume_Å3_per_atom": 19.03, "magnetic_order": "none", "dimensions_of_bonding": 3, "is_polar": false, "nearest_neighbours_Å": {"Sc–Al": 2.87, "Mg–Al": 2.93}, "neighbours": {"Sc1": "8 Al (4 at 2.89 and 4 at 2.92 Å), 4 Sc at 3.34 Å and 2 Mg at 3.43 Å", "Sc2": "8 Al (2 at 2.87, 4 at 2.92 and 2 at 2.97 Å), 2 Mg at 3.27 Å and 4 Sc (2 at 3.39 and 2 at 3.43 Å)", "Sc3": "8 Al (6 at 2.90 and 2 at 2.91 Å) and 6 Sc (2 at 3.34, 2 at 3.39 and 2 at 3.43 Å)", "Mg": "8 Al at 2.93 Å and 6 Sc (4 at 3.27 and 2 at 3.43 Å)", "Al1": "6 Sc (2 at 2.87, 2 at 2.89 and 2 at 2.90 Å) and 2 Mg at 2.93 Å", "Al2": "7 Sc at 2.90 to 2.97 Å, 1 Mg at 2.93 Å and 6 Al at 3.32 to 3.45 Å"}, "lowest_mixture_of_other_formulas": [{"formula": "ScAl", "space_group": "Pbam", "share_of_atoms": 0.667, "formation_energy_eV_per_atom": -0.479, "structure_is_from": "OQMD"}, {"formula": "ScAl2", "space_group": "Fd-3m", "share_of_atoms": 0.25, "formation_energy_eV_per_atom": -0.53, "structure_is_from": "the Materials Project"}, {"formula": "Mg", "share_of_atoms": 0.083}], "energy_above_that_mixture_meV_per_atom": 53}, "structure": {"cell": {"a": 4.704, "b": 6.853, "c": 14.169}, "sites": [["Sc", "2a", 0, 0, 0], ["Sc", "4i", 0, 0, 0.3396], ["Sc", "4j", 0.5, 0, 0.1675], ["Mg", "2d", 0.5, 0, 0.5], ["Al", "4h", 0, 0.2559, 0.5], ["Al", "8l", 0, 0.248, 0.1675]], "relaxed_in": "r²SCAN", "before_relaxation": {"source": "a calculated one from the Alexandria database", "space_group": "C2/m", "cell": {"a": 15.068, "b": 6.736, "c": 4.762, "beta": 107.86}, "sites": [["Sc", "2a", 0, 0, 0], ["Sc", "4i", 0.168, 0, 0.6679], ["Sc", "4i", 0.3393, 0, 0.339], ["Mg", "2b", 0, 0.5, 0], ["Al", "4h", 0, 0.2447, 0.5], ["Al", "8j", 0.167, 0.2486, 0.1673]]}}, "notes_on_the_results": {"notes": ["The crystal's relaxation began in space group C2/m with 12 atoms in the primitive cell, and ended within 0.03 Å of the higher symmetry of space group Immm.", "No lower state came from starting with parallel spins."]}, "run_times": {"relaxation_and_ground_state": ["The learned potential PET-MAD, first guess at the structure, which DFT may not use (12 atoms): 14 s on 4 vCPUs (AMD EPYC).", "r²SCAN single point, 2 runs (12 atoms): 9 s (135 k-points, light settings) and 12 s (48 k-points, spin-polarised) on 4 vCPUs.", "r²SCAN single point, 2 runs (12 atoms, 135 k-points, spin-polarised, light settings): 7 to 8 s each on 16 vCPUs (AMD EPYC).", "r²SCAN relaxation, 2 runs (12 atoms): 8 s (168 k-points, 7 steps) and 25 s (384 k-points, 5 steps) on 16 vCPUs (AMD EPYC).", "r²SCAN single point with band energies (12 atoms, 192 k-points, bands at 286 k-points): 11 s on 16 vCPUs (AMD EPYC).", "Together these used 18 vCPU-minutes."]}}